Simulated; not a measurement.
{"formula": "CdTi(SO4)3", "space_group": "R3c", "property": "relaxed structure and formation energy", "method": {"name": "r²SCAN", "program": "dft", "known_error": "On oxides and halides in our tests, it missed measured formation enthalpies by 0.07 eV per atom and volumes by 1% on average. Its competing phases and elements may have used any of our builds. Put on one zero, their energies agreed within 0.13 meV per atom in nine of ten, but about one magnetic run in fifty ended in another state."}, "notes": ["The hull is built from a list of measured and predicted phases of these elements, in the same method. Most of those were relaxed by a learned potential and then loosely by DFT, which in a few left the potential's cell as it was.", "In our tests the cohesive energies of 22 transition metals missed by 0.4 eV per atom on average, and a compound carries its elements' errors in proportion.", "A label such as O1 counts that element's sites, in the structure's order.", "Our list of phases has no other structure of this formula, so none was compared.", "The gap in r²SCAN is typically 20 to 30% too narrow, by our tests."], "caution": "Some of these results are doubtful; see the notes after them.", "values": {"formation_energy_eV_per_atom": -1.763, "energy_above_hull_meV_per_atom": 0, "cohesive_energy_eV_per_atom": 4.63, "band_gap_eV": 2.82, "gap_is_direct": false, "least_direct_gap_eV": 2.85, "density_g_per_cm3": 3.17, "volume_Å3_per_atom": 13.84, "magnetic_order": "none", "dimensions_of_bonding": 3, "is_polar": true, "nearest_neighbours_Å": {"S–O": 1.45, "Ti–O": 1.94, "Cd–O": 2.24}, "neighbours": {"Cd": "6 O (3 at 2.24 and 3 at 2.28 Å)", "Ti": "6 O (3 at 1.94 and 3 at 1.97 Å) [TiO₆ octahedron]", "S": "4 O (2 at 1.45, 1 at 1.50 and 1 at 1.51 Å)", "O1 and O2": "1 S at 1.45 Å and 1 Cd at 2.24 to 2.28 Å (S–O–Cd 130 to 139°)", "O3 and O4": "1 S at 1.50 to 1.51 Å and 1 Ti at 1.94 to 1.97 Å (S–O–Ti 143 to 147°)"}, "lowest_mixture_of_other_formulas": [{"formula": "Ti(SO4)2", "space_group": "P-3", "share_of_atoms": 0.647, "formation_energy_eV_per_atom": -1.873, "structure_is_from": "our own calculations"}, {"formula": "CdSO4", "space_group": "Pmn2_1", "share_of_atoms": 0.353, "formation_energy_eV_per_atom": -1.533, "structure_is_from": "the Materials Project"}], "energy_above_that_mixture_meV_per_atom": -10}, "structure": {"cell": {"a": 8.157, "c": 24.498}, "sites": [["Cd", "6a", 0, 0, 0.016], ["Ti", "6a", 0, 0, 0.2084], ["S", "18b", 0.0542, 0.3645, 0.2816], ["O", "18b", 0.0655, 0.2602, 0.9683], ["O", "18b", 0.0901, 0.2426, 0.5766], ["O", "18b", 0.0933, 0.2221, 0.2546], ["O", "18b", 0.1919, 0.4416, 0.3287]], "relaxed_in": "r²SCAN", "before_relaxation": {"source": "a guess, made by putting other elements into another crystal's structure, and relaxing or resizing it with learned potentials", "space_group": "R3c", "cell": {"a": 8.696, "c": 22.588}, "sites": [["Cd", "6a", 0, 0, 0], ["Ti", "6a", 0, 0, 0.2146], ["S", "18b", 0.0735, 0.3695, 0.2805], ["O", "18b", 0.0264, 0.2545, 0.9683], ["O", "18b", 0.0365, 0.2152, 0.5641], ["O", "18b", 0.0899, 0.2102, 0.2635], ["O", "18b", 0.2059, 0.4556, 0.3299]]}}, "notes_on_the_results": {"notes": ["DFT reaches this structure both by itself and after a learned potential has taken the relaxation's first steps. No distortion of lower symmetry was looked for, except any that an order of spins or orbitals brings, so the crystal may be unstable against one.", "The crystal's relaxation moved far from the starting structure.", "Through its 6 O, Cd shares corners with 6 S. Through its 6 O, Ti shares corners with 6 S. Through its 4 O, S shares corners with 2 Cd and 2 Ti.", "The formation energy is relative to hcp Cd, ω-Ti (lower in r²SCAN than its usual form), orthorhombic S₈ and O₂ molecules.", "No moments survive from a start with parallel spins.", "The band gap is indirect, from a point near k = (0, 0, 0.78) to Γ. At their nearest, the two edges' k-points lie 0.20 Å⁻¹ apart. The least direct gap lies at Γ. Here k is in the reciprocal axes of the conventional cell."]}, "run_times": {"relaxation_and_ground_state": ["The learned potential PET-MAD, first guess at the structure, which DFT may not use (34 atoms): 14 s on 4 vCPUs (Intel Xeon).", "r²SCAN single point, 2 runs (34 atoms, 25 k-points, spin-polarised): 64 to 66 s each on 4 vCPUs (Intel Xeon).", "r²SCAN single point (34 atoms, 108 k-points): 30 s on 16 vCPUs (Intel Xeon).", "r²SCAN relaxation, 3 runs (34 atoms): from 8 s (16 k-points, 2 steps) to 28 s (16 k-points, 8 steps) on 16 vCPUs (Intel Xeon), summing to 54 s.", "r²SCAN single point with band energies, 2 runs (34 atoms, 25 k-points): 20 s (bands at 29 k-points) and 27 s (bands at 26 k-points) on 16 vCPUs (Intel Xeon).", "Together these used 45 vCPU-minutes."]}}